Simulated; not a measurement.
{"material": "amorphous LaTaO₄ on monolayer MoSe₂", "family": "amorphous insulators on monolayer channels", "design": {"channel": "MoSe2", "host": "La", "guest": "Ta", "share": 0.5, "nitrogen": 0}, "what": "one cell of amorphous LaTaO₄", "formula": "La16Ta16O64", "method": "Quenched from the melt with the learned potential PET-MAD, which also gave the vibrations, and relaxed with its cell in r²SCAN (our DFT code). The gap with vibrations is from one snapshot, so its difference from the gap at rest is noisy. A gap is at Γ. It passes over one filled level for every 20 anions, and up to as many empty ones that are spread over fewer than ten atoms. The optical permittivity is from r²SCAN in VASP.", "check_against_measurements": {"summary": "This method failed its check, against 20 barriers for holes by photoemission on MoS₂ and WS₂ of one or more layers. A change of insulator was 1.31 eV off (root mean square), where 0.5 was allowed and predicting no change gives 1.28. The values were 1.0 eV off, and the worst, one each of TiO₂ and ZnO, 2.5 eV. Three changes of channel on silica were 0.95 eV off, against 0.57. Six conduction edges by internal photoemission were from 0.4 eV too low to 1.4 eV too high. These figures are from before hydrogen was tethered to the anions in the melt. The channel's gap, which the barrier for electrons subtracts, is unchecked, as are the density, the permittivity and the bonds.", "properties": {}}, "caveats": ["By our own rule, a cell is partly crystallised if its cations' strongest Bragg peak is over half a perfect crystal's. Glassy ones have 0.15 to 0.4 of it, and some lie between.", "The hybrid's gaps of these glasses can miss those of real films by about 2 eV either way. Silica's is 9.9 eV against a measured 8.9 (Afanas'ev and Stesmans, 2000)."], "quench_ps": 13.8, "partly_crystallised": false, "density_g_cm3": 6.983, "optical_permittivity_zz": 4.051, "gap_ev": {"r2scan": 3.928, "hse06": 4.958, "dielectric_dependent_pbe0": 5.69, "dielectric_dependent_pbe0_with_vibrations": 5.764}, "cations": {"La": {"anions_around": 7.438, "median_bond_angstrom": 2.512}, "Ta": {"anions_around": 5.5, "median_bond_angstrom": 1.941}}, "largest_force_left_ev_angstrom": 0.038, "structure_from_learned_potential": {"lattice_angstrom": [[11.352, 0.0, 0.0], [0.0, 11.352, 0.0], [0.0, 0.0, 11.352]], "sites_fractional": [["La", 0.1161, 0.1176, 0.0004], ["O", 0.2064, 0.3031, 0.9464], ["O", 0.7829, 0.6446, 0.2772], ["O", 0.9988, 0.4074, 0.6573], ["La", 0.8705, 0.9555, 0.6051], ["Ta", 0.8592, 0.703, 0.41], ["Ta", 0.9317, 0.8458, 0.9545], ["Ta", 0.7583, 0.4532, 0.9809], ["O", 0.3152, 0.0828, 0.0944], ["O", 0.459, 0.1221, 0.2861], ["O", 0.8541, 0.1536, 0.688], ["Ta", 0.6769, 0.782, 0.8357], ["O", 0.6776, 0.0352, 0.5345], ["O", 0.2302, 0.7769, 0.7783], ["O", 0.5488, 0.0395, 0.0356], ["Ta", 0.3194, 0.3107, 0.8237], ["Ta", 0.3912, 0.0218, 0.9234], ["O", 0.2463, 0.2498, 0.6938], ["La", 0.0611, 0.4635, 0.8924], ["O", 0.7931, 0.1078, 0.013], ["O", 0.9789, 0.0696, 0.4755], ["O", 0.5229, 0.859, 0.5652], ["O", 0.7231, 0.3934, 0.6348], ["O", 0.4672, 0.9643, 0.7903], ["O", 0.5558, 0.7322, 0.9352], ["La", 0.9751, 0.5305, 0.2362], ["O", 0.4653, 0.3699, 0.7322], ["O", 0.3763, 0.6026, 0.1886], ["Ta", 0.8545, 0.153, 0.8521], ["La", 0.6072, 0.9337, 0.3657], ["La", 0.4934, 0.2515, 0.0979], ["O", 0.8188, 0.8738, 0.4044], ["O", 0.6693, 0.3562, 0.0994], ["O", 0.4025, 0.8841, 0.3014], ["La", 0.5935, 0.6603, 0.1718], ["La", 0.1837, 0.4492, 0.5761], ["O", 0.2341, 0.0888, 0.3657], ["La", 0.2384, 0.6999, 0.328], ["O", 0.2073, 0.7131, 0.5272], ["O", 0.8442, 0.7439, 0.8293], ["La", 0.9031, 0.2921, 0.5247], ["O", 0.9137, 0.5505, 0.4599], ["O", 0.0671, 0.6183, 0.7234], ["O", 0.272, 0.6284, 0.9725], ["O", 0.3355, 0.3515, 0.1853], ["Ta", 0.5561, 0.6981, 0.543], ["Ta", 0.2035, 0.7768, 0.9368], ["O", 0.6248, 0.4663, 0.8609], ["O", 0.9033, 0.8905, 0.1086], ["O", 0.7374, 0.2784, 0.8727], ["O", 0.5995, 0.1668, 0.7204], ["O", 0.6368, 0.8537, 0.1784], ["Ta", 0.3065, 0.001, 0.2452], ["O", 0.7378, 0.6002, 0.0405], ["Ta", 0.6952, 0.9838, 0.0871], ["La", 0.9852, 0.9587, 0.2933], ["O", 0.0101, 0.7355, 0.3265], ["O", 0.731, 0.0606, 0.2331], ["O", 0.9505, 0.7572, 0.5754], ["O", 0.0389, 0.707, 0.9657], ["O", 0.5394, 0.7016, 0.3797], ["O", 0.1617, 0.5119, 0.3544], ["O", 0.9, 0.4078, 0.0697], ["O", 0.9824, 0.2384, 0.8922], ["O", 0.5956, 0.2765, 0.4289], ["Ta", 0.5625, 0.0205, 0.6518], ["O", 0.1804, 0.8962, 0.2247], ["La", 0.8585, 0.5714, 0.6687], ["La", 0.1593, 0.2949, 0.3017], ["La", 0.1781, 0.0969, 0.5731], ["O", 0.0874, 0.9262, 0.6548], ["La", 0.8373, 0.2414, 0.1828], ["O", 0.4321, 0.1977, 0.9073], ["O", 0.1384, 0.4834, 0.1044], ["O", 0.4339, 0.0904, 0.5529], ["Ta", 0.454, 0.2092, 0.4307], ["O", 0.9176, 0.9899, 0.8541], ["O", 0.2541, 0.0619, 0.8519], ["Ta", 0.1073, 0.759, 0.6446], ["O", 0.0317, 0.144, 0.1861], ["O", 0.3317, 0.8718, 0.9902], ["O", 0.3359, 0.3185, 0.4432], ["O", 0.4114, 0.4336, 0.9769], ["O", 0.866, 0.4888, 0.8564], ["O", 0.6822, 0.9181, 0.7367], ["La", 0.4439, 0.5836, 0.8143], ["O", 0.4371, 0.6026, 0.6], ["O", 0.0944, 0.9113, 0.9636], ["Ta", 0.6284, 0.334, 0.7496], ["O", 0.6254, 0.6741, 0.7187], ["O", 0.7465, 0.8776, 0.9654], ["O", 0.1066, 0.2747, 0.4941], ["O", 0.9444, 0.3448, 0.3165], ["O", 0.2602, 0.4655, 0.7828], ["Ta", 0.3045, 0.4886, 0.095], ["O", 0.7259, 0.6797, 0.5239]]}, "structure_after_r2scan": {"lattice_angstrom": [[10.825, -0.365, 0.092], [-0.365, 11.433, 0.362], [0.092, 0.362, 11.827]], "sites_fractional": [["La", 0.1109, 0.1092, 0.0183], ["O", 0.2454, 0.2872, 0.969], ["O", 0.767, 0.6428, 0.2835], ["O", 0.0023, 0.4238, 0.6533], ["La", 0.8787, 0.9533, 0.5988], ["Ta", 0.8515, 0.6877, 0.4108], ["Ta", 0.9278, 0.8426, 0.9539], ["Ta", 0.7553, 0.4338, 0.9853], ["O", 0.3313, 0.088, 0.092], ["O", 0.4697, 0.1583, 0.2736], ["O", 0.8743, 0.1531, 0.6811], ["Ta", 0.6718, 0.7841, 0.8302], ["O", 0.6778, 0.0175, 0.5238], ["O", 0.2376, 0.7877, 0.7764], ["O", 0.565, 0.0276, 0.0253], ["Ta", 0.311, 0.2666, 0.8199], ["Ta", 0.4154, 0.0265, 0.9287], ["O", 0.2285, 0.2378, 0.6856], ["La", 0.0646, 0.4499, 0.8953], ["O", 0.8226, 0.0985, 0.0108], ["O", 0.9855, 0.0667, 0.4609], ["O", 0.4952, 0.8488, 0.5882], ["O", 0.7123, 0.3915, 0.6547], ["O", 0.4697, 0.9737, 0.7937], ["O", 0.5477, 0.7181, 0.9334], ["La", 0.9594, 0.5564, 0.1908], ["O", 0.4506, 0.3549, 0.7354], ["O", 0.3709, 0.6666, 0.1821], ["Ta", 0.8703, 0.1467, 0.8396], ["La", 0.6185, 0.8971, 0.3667], ["La", 0.4536, 0.2879, 0.0847], ["O", 0.826, 0.8607, 0.4109], ["O", 0.6598, 0.3333, 0.1038], ["O", 0.4051, 0.9155, 0.3219], ["La", 0.5848, 0.6569, 0.135], ["La", 0.207, 0.4429, 0.5976], ["O", 0.2312, 0.1153, 0.3481], ["La", 0.2543, 0.7306, 0.3339], ["O", 0.2011, 0.6874, 0.5339], ["O", 0.8403, 0.7447, 0.8325], ["La", 0.8892, 0.3252, 0.5216], ["O", 0.8788, 0.5393, 0.4807], ["O", 0.0601, 0.631, 0.7504], ["O", 0.2634, 0.6286, 0.9703], ["O", 0.3183, 0.3803, 0.2008], ["Ta", 0.5226, 0.6898, 0.5608], ["Ta", 0.2038, 0.7782, 0.9284], ["O", 0.6071, 0.4281, 0.8837], ["O", 0.9021, 0.8944, 0.1013], ["O", 0.7414, 0.2518, 0.8667], ["O", 0.5976, 0.1606, 0.6918], ["O", 0.6289, 0.8454, 0.1789], ["Ta", 0.3179, 0.0292, 0.2487], ["O", 0.7605, 0.5749, 0.0538], ["Ta", 0.7155, 0.9747, 0.0862], ["La", 0.9789, 0.9648, 0.2931], ["O", 0.0051, 0.7252, 0.3282], ["O", 0.7521, 0.0345, 0.2333], ["O", 0.949, 0.748, 0.5797], ["O", 0.03, 0.7086, 0.9877], ["O", 0.4695, 0.7009, 0.413], ["O", 0.1763, 0.5501, 0.2706], ["O", 0.8972, 0.3773, 0.0585], ["O", 0.0134, 0.2291, 0.8756], ["O", 0.6673, 0.2642, 0.4073], ["Ta", 0.5548, 0.0087, 0.6374], ["O", 0.1833, 0.9192, 0.2272], ["La", 0.8478, 0.5739, 0.6814], ["La", 0.1358, 0.3082, 0.2923], ["La", 0.1824, 0.1099, 0.5477], ["O", 0.106, 0.9228, 0.6297], ["La", 0.8118, 0.2414, 0.2081], ["O", 0.4674, 0.2022, 0.8947], ["O", 0.1201, 0.4742, 0.0847], ["O", 0.4398, 0.0866, 0.5305], ["Ta", 0.5018, 0.2145, 0.42], ["O", 0.9147, 0.9834, 0.8455], ["O", 0.2681, 0.0917, 0.8654], ["Ta", 0.1131, 0.7541, 0.6449], ["O", 0.0216, 0.1555, 0.1907], ["O", 0.333, 0.8771, 0.9849], ["O", 0.4002, 0.327, 0.4471], ["O", 0.4405, 0.4993, 0.0461], ["O", 0.8592, 0.4793, 0.8578], ["O", 0.6832, 0.9198, 0.7298], ["La", 0.4392, 0.558, 0.8393], ["O", 0.4103, 0.5801, 0.6338], ["O", 0.0978, 0.9129, 0.9444], ["Ta", 0.6158, 0.3076, 0.7627], ["O", 0.6194, 0.6699, 0.7278], ["O", 0.7375, 0.8618, 0.9682], ["O", 0.1101, 0.3008, 0.4838], ["O", 0.9331, 0.3755, 0.3031], ["O", 0.2509, 0.4316, 0.7951], ["Ta", 0.2835, 0.5292, 0.1285], ["O", 0.6927, 0.6848, 0.5161]]}, "run_times": ["r²SCAN and HSE06 on the channel in our DFT code, 2 runs (3 to 12 atoms): 10 to 58 s each on 16 vCPUs (AMD EPYC).", "melt, quench and vibrations of the glass with PET-MAD, 6 runs (96 atoms): 707 to 2,110 s each on 4 vCPUs (AMD EPYC, Intel Xeon).", "r²SCAN relaxation of the glass in our DFT code, 6 runs (96 atoms): 249 to 568 s each on 16 vCPUs (AMD EPYC).", "levels of the glass in our DFT code, once with HSE06 and twice with dielectric-dependent PBE0, 6 runs (96 atoms): 239 to 573 s each on 16 vCPUs (AMD EPYC, Intel Xeon).", "melt and quench of the film with PET-MAD, 16 runs (126 atoms): 955 to 2,095 s each on 4 vCPUs (AMD EPYC, Intel Xeon).", "relaxation of the sheet on the film with PET-MAD and D3, 16 runs (162 atoms): 455 to 770 s each on 4 vCPUs (AMD EPYC).", "r²SCAN+rVV10 relaxation of the stack in our DFT code, 15 runs (162 atoms): 79 to 463 s each on 16 vCPUs (AMD EPYC, Intel Xeon).", "r²SCAN+rVV10 relaxation of the stack in our DFT code, with no result as it stopped with an error, 2 runs: 568 to 605 s each on 16 vCPUs (AMD EPYC)."]}